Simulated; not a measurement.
{"layers_of": "I", "formula": "I", "series": "Only the coverage changes.", "face": "hexagonal MoSi₂(10-11)", "about": "Part of a network of reactions for the thermal atomic layer deposition of MoSi2 on itself. The slab was cut from the crystal at rev-vdW-DF2's lattice (a = 4.612, c = 6.600 Å), and is 6.8 Å thick, with its lowest 45% of atoms held and Si outermost. In rev-vdW-DF2 it had the lowest surface energy, by only 0.7%, of 24 endings of 6 low-index faces that aren't polar, each in its smallest cell, at chemical potentials midway between those of the film's equilibria with its two neighbouring solids. In rev-vdW-DF2's tests of this slab with Cl, CO and an adatom, a finer k-mesh than the energies' moved an energy of adsorption by up to 0.02 eV (1.5%), a wider cell (where the site was the same) by 0.02 eV (1.3%), and more held layers by 0.03 eV (2.0%), where the percentages are of those energies' mean size. The solid MoSi2 of a cycle's reactions is the usual form, against which this one's static energy is +0.028 eV an atom in rev-vdW-DF2. The film is taken to be this form of the crystal, though it may grow in another, or be amorphous.", "method": "Plane-wave PAW DFT in our DFT code. rev-vdW-DF2 made the structures and vibrations, from starts that learned potentials proposed, and r²SCAN+rVV10, optB88-vdW and RPBE are single points on those structures. optB88-vdW is close kin to rev-vdW-DF2, so their agreement shows little. RPBE has no dispersion, so it binds large fragments too weakly, to the slab and to each other. A star marks what is adsorbed. Energies are electronic, with no zero-point energy unless they say so. PET-MAD ran with D3 dispersion. The slab is Mo18Si42, with its lowest 27 atoms held, in a cell of 1.07 nm² by 22.5 Å, with a dipole correction. Its k-mesh is 2×2 shifted for structures and 3×3 for energies, which are extrapolated from a Gaussian smearing of 0.2 eV. Each energy had a search for lower electronic states. rev-vdW-DF2's also tested for a magnet, and the other methods have spin only where it found one. Each layer is the lowest that was found with every copy whole and touching the slab, and with no atom of the slab over about 1.8 Å from its site. It has to repeat with the cell, so an order that doesn't fit is missed. Copies may not come within bonding distance, of about 1.25 single bonds, except by metal, Si or B atoms, or as bare P. Nothing here tests a layer against breaking up, or against a compound of the film.", "known_errors": ["Against 9 binding energies of H, O and small molecules on Ru, Rh and Ir, derived from measurements, the mean absolute error was 0.33 eV (29% of the mean size) in rev-vdW-DF2, 0.49 (43%) in r²SCAN+rVV10, 0.33 (29%) in optB88-vdW and 0.29 (25%) in RPBE. In rev-vdW-DF2, all of them were too strong. RPBE's error is mostly that of NH₃ and two alkanes, which it binds too weakly or not at all. In rev-vdW-DF2, 7 differences between them of over 0.2 eV (0.61 on average) were 25% off, and 100% had the right sign. So rev-vdW-DF2 missed our pass mark (0.2 eV and 25%, with differences under 50% off and 85% right in sign). Trends between faces are barely tested. No measured case had a halogen, a precursor or a large ligand, or was on Mo or a compound.", "Against the 7 densest layers seen in vacuum on Ru and Rh, the mean absolute error was 0.10 of a layer (17% of the mean size) in rev-vdW-DF2, 0.14 (23%) in r²SCAN+rVV10, 0.10 (17%) in optB88-vdW and 0.08 (14%) in RPBE. Ours end where one more molecule binds by under 30 kT, partly at assumed temperatures, and Cl's and Br's were 56% and 31% too dense in rev-vdW-DF2, though slow sticking may limit the measured ones. Against 2 measured falls of binding with coverage on Ru, the mean absolute error was 0.18 eV (41% of the mean size) in rev-vdW-DF2, 0.15 (34%) in r²SCAN+rVV10, 0.18 (40%) in optB88-vdW and 0.07 (16%) in RPBE. So rev-vdW-DF2 met our pass mark (20% in the layers, and 0.2 eV and 50% in the falls). No measured case was of a large ligand, or on Mo or a compound.", "For 42 random fragments and faces, a search twice as long from another seed differed by 0.010 eV a copy on average over 216 counts (4% of their mean change with coverage), and 0.24 at worst, where no atom of the slab had moved by over 0.8 Å. Where one had, it was 0.037 eV a copy on average over 69 counts (11% of their mean change with coverage), and 0.23 at worst.", "In 54 random cases with no spin in the narrower cells, VASP's r²SCAN+rVV10 gave the changes in a copy's mean energy with coverage within 0.011 eV of this program's on average (2.4% of their mean size), and 0.05 eV at worst."], "search": "At each count the learned potential PET-MAD began 64 to 80 relaxations, of ordered and random arrangements and of changes to the lowest. Another learned potential also ranked the lowest, with short anneals. DFT relaxed up to 4 of each count, and a lower one may exist.", "reaction": "½ I2(g) → I*", "how_to_read": "A further copy's energy is the mean for those added since the row before. Structures have z from the clean slab's highest atom. Only the last listed copy vibrates, with everything else still, and it needn't be a typical one.", "clean_face_in_rev-vdW-DF2": {"sides_Å": [[10.36, 0.0], [-1.12, 10.3]], "repeats_of_its_smallest_cell": 3, "work_function_eV": 5.07, "highest_atoms_Å": "Si 7.35 4.27 -2.24; Si 4.27 0.84 -2.24; Si 0.07 7.71 -2.24; Mo 5.42 5.99 -2.35; Mo 2.34 2.56 -2.35; Mo 8.50 9.43 -2.35; Mo 9.78 3.63 -1.65; Mo 6.70 0.19 -1.65; Mo 2.50 7.06 -1.65; Mo 5.26 3.06 -1.21; Mo 1.06 9.92 -1.21; Mo 8.34 6.49 -1.21; Si 0.32 1.28 -1.00; Si 6.47 8.15 -1.00; Si 3.40 4.71 -1.00; Si 7.66 2.41 -0.60; Si 3.46 9.27 -0.60; Si 0.38 5.84 -0.60; Si 1.50 3.45 0.00; Si 8.78 0.02 0.00; Si 4.57 6.89 0.00; Si 6.31 5.17 0.00; Si 3.23 1.74 0.00; Si 9.38 8.61 0.00"}, "layers": [{"copies": 1, "per_nm²": 0.9, "each_further_copy_eV": {"rev-vdW-DF2": -1.57, "r²SCAN+rVV10": -1.75, "optB88-vdW": -1.56, "RPBE": -1.04, "range": "0.71 eV, 48% of their mean size (0.19 eV without RPBE)", "signs": "agree"}, "in_rev-vdW-DF2": {"copies_by_their_bonds": {"I to 1 Mo and 1 Si": 1}, "bonds_to_the_slab_Å": {"I–Mo": "2.90", "I–Si": "2.61"}, "mean_bader_charge_e": -0.37, "work_function_eV": 4.85, "largest_move_of_a_slab_atom_Å": 0.86, "the_last_copy's_wavenumbers_cm-1": "54 86 115", "structure_Å": "I 4.60 2.23 1.50"}}, {"copies": 2, "per_nm²": 1.9, "mean_of_all_copies_eV": {"rev-vdW-DF2": -1.47, "r²SCAN+rVV10": -1.65, "optB88-vdW": -1.46, "RPBE": -0.94}, "in_rev-vdW-DF2": {"copies_by_their_bonds": {"I to 1 Mo and 1 Si": 2}, "bonds_to_the_slab_Å": {"I–Mo": "2.94 to 2.96", "I–Si": "2.58 to 2.61"}, "to_the_nearest_other_copy_Å": "4.73", "mean_bader_charge_e": -0.38, "work_function_eV": 4.66, "largest_move_of_a_slab_atom_Å": 0.86, "the_last_copy's_wavenumbers_cm-1": "56 80 112", "structure_Å": "I 7.72 5.65 1.54; I 4.60 2.08 1.53"}}, {"copies": 3, "per_nm²": 2.8, "mean_of_all_copies_eV": {"rev-vdW-DF2": -1.4, "r²SCAN+rVV10": -1.57, "optB88-vdW": -1.39, "RPBE": -0.91}, "in_rev-vdW-DF2": {"copies_by_their_bonds": {"I to 1 Mo and 1 Si": 2, "I to 2 Si": 1}, "bonds_to_the_slab_Å": {"I–Mo": "2.94 to 2.97", "I–Si": "2.54 to 3.12"}, "to_the_nearest_other_copy_Å": "4.11 to 4.70", "mean_bader_charge_e": -0.38, "work_function_eV": 4.54, "largest_move_of_a_slab_atom_Å": 0.85, "the_last_copy_is_bonded": "I to 1 Mo and 1 Si", "the_last_copy's_wavenumbers_cm-1": "57 82 120", "structure_Å": "I 7.96 9.63 2.24; I 4.63 2.06 1.53; I 7.73 5.59 1.53"}}, {"copies": 4, "per_nm²": 3.7, "mean_of_all_copies_eV": {"rev-vdW-DF2": -1.38, "r²SCAN+rVV10": -1.52, "optB88-vdW": -1.37, "RPBE": -0.88}, "in_rev-vdW-DF2": {"copies_by_their_bonds": {"I to 1 Mo and 1 Si": 2, "I to 2 Si": 1, "I to 1 Si": 1}, "bonds_to_the_slab_Å": {"I–Mo": "2.92 to 2.97", "I–Si": "2.56 to 2.98"}, "to_the_nearest_other_copy_Å": "3.71 to 4.71", "mean_bader_charge_e": -0.37, "work_function_eV": 4.72, "largest_move_of_a_slab_atom_Å": 0.84, "the_last_copy_is_bonded": "I to 1 Mo and 1 Si", "the_last_copy's_wavenumbers_cm-1": "55 80 112", "structure_Å": "I 7.72 5.61 1.50; I 8.07 9.58 2.20; I 0.95 6.37 2.07; I 4.63 2.06 1.53"}}, {"copies": 5, "per_nm²": 4.7, "mean_of_all_copies_eV": {"rev-vdW-DF2": -1.33, "r²SCAN+rVV10": -1.45, "optB88-vdW": -1.33, "RPBE": -0.84}, "in_rev-vdW-DF2": {"copies_by_their_bonds": {"I to 1 Si": 2, "I to 2 Si": 2, "I to 1 Mo and 1 Si": 1}, "bonds_to_the_slab_Å": {"I–Mo": "2.89", "I–Si": "2.57 to 2.90"}, "to_the_nearest_other_copy_Å": "3.73 to 4.28", "mean_bader_charge_e": -0.36, "work_function_eV": 4.83, "largest_move_of_a_slab_atom_Å": 0.83, "the_last_copy_is_bonded": "I to 2 Si", "the_last_copy's_wavenumbers_cm-1": "46 53 124", "structure_Å": "I 8.03 2.79 2.10; I 5.02 5.91 2.15; I 4.00 9.85 2.11; I 0.42 9.05 1.46; I 1.95 2.67 2.17"}}, {"copies": 6, "per_nm²": 5.6, "mean_of_all_copies_eV": {"rev-vdW-DF2": -1.29, "r²SCAN+rVV10": -1.4, "optB88-vdW": -1.31, "RPBE": -0.75}, "in_rev-vdW-DF2": {"copies_by_their_bonds": {"I to 1 Mo and 1 Si": 3, "I to 1 Si": 3}, "bonds_to_the_slab_Å": {"I–Mo": "2.95 to 2.98", "I–Si": "2.55 to 2.65"}, "to_the_nearest_other_copy_Å": "3.89 to 4.07", "mean_bader_charge_e": -0.37, "work_function_eV": 4.8, "largest_move_of_a_slab_atom_Å": 0.75, "the_last_copy_is_bonded": "I to 1 Si", "the_last_copy's_wavenumbers_cm-1": "36 41 113", "structure_Å": "I 4.60 2.19 1.59; I 7.73 5.59 1.55; I 4.07 8.36 2.48; I 8.56 1.50 2.26; I 0.36 9.04 1.54; I 1.27 4.89 2.26"}}, {"copies": 7, "per_nm²": 6.6, "mean_of_all_copies_eV": {"rev-vdW-DF2": -1.22, "r²SCAN+rVV10": -1.32, "optB88-vdW": -1.23, "RPBE": -0.7}, "in_rev-vdW-DF2": {"copies_by_their_bonds": {"I to 1 Si": 4, "I to 2 Si": 2, "I to 1 Mo and 1 Si": 1}, "bonds_to_the_slab_Å": {"I–Mo": "2.77", "I–Si": "2.54 to 2.81"}, "to_the_nearest_other_copy_Å": "3.57 to 4.34", "mean_bader_charge_e": -0.35, "work_function_eV": 5.07, "largest_move_of_a_slab_atom_Å": 1.36, "the_last_copy_is_bonded": "I to 2 Si", "the_last_copy's_wavenumbers_cm-1": "55 85 122", "structure_Å": "I 8.20 2.95 2.08; I 4.47 2.48 1.33; I 0.75 6.18 2.11; I 1.56 1.03 3.16; I 7.87 9.16 2.07; I 3.76 9.34 2.18; I 5.21 5.97 2.12"}}, {"copies": 8, "per_nm²": 7.5, "mean_of_all_copies_eV": {"rev-vdW-DF2": -1.12, "r²SCAN+rVV10": -1.22, "optB88-vdW": -1.13, "RPBE": -0.56}, "in_rev-vdW-DF2": {"copies_by_their_bonds": {"I to 1 Si": 5, "I to 1 Mo and 2 Si": 1, "I to 2 Si": 1, "I to 1 Mo and 1 Si": 1}, "bonds_to_the_slab_Å": {"I–Mo": "2.83 to 2.85", "I–Si": "2.54 to 2.90"}, "to_the_nearest_other_copy_Å": "3.69 to 3.83", "mean_bader_charge_e": -0.34, "work_function_eV": 5.0, "largest_move_of_a_slab_atom_Å": 1.25, "the_last_copy_is_bonded": "I to 1 Si", "the_last_copy's_wavenumbers_cm-1": "56 84 106", "structure_Å": "I 6.14 3.56 1.40; I 8.93 1.12 2.39; I 7.29 7.54 2.87; I 2.23 2.50 2.06; I 0.41 9.05 1.35; I 3.55 6.25 2.51; I 3.99 10.06 2.03; I -0.12 5.35 2.22"}}, {"copies": 9, "per_nm²": 8.4, "mean_of_all_copies_eV": {"rev-vdW-DF2": -1.03, "r²SCAN+rVV10": -1.12, "optB88-vdW": -1.03, "RPBE": -0.45}, "in_rev-vdW-DF2": {"copies_by_their_bonds": {"I to 1 Si": 4, "I to 2 Si": 2, "I to 1 Mo and 1 Si": 2, "I to 2 Mo and 2 Si": 1}, "bonds_to_the_slab_Å": {"I–Mo": "2.77 to 2.90", "I–Si": "2.48 to 3.06"}, "to_the_nearest_other_copy_Å": "3.53 to 3.70", "mean_bader_charge_e": -0.34, "work_function_eV": 4.95, "largest_move_of_a_slab_atom_Å": 1.45, "the_last_copy_is_bonded": "I to 1 Si", "the_last_copy's_wavenumbers_cm-1": "50 72 121", "structure_Å": "I 4.35 8.61 1.91; I 1.85 5.92 2.68; I 8.08 1.06 2.56; I 1.18 2.33 2.08; I 0.47 9.07 1.31; I 8.64 4.49 0.88; I 4.83 1.91 1.40; I 5.73 5.03 2.84; I 8.18 7.72 3.22"}}], "denser_layers": "With 10 copies PET-MAD's relaxations left no such layer: two copies came within bonding distance (48 starts); a copy rose out of contact with the slab (15 starts); one of the slab's atoms left its site (1 start). DFT didn't try that count. So the last row is where the search ended, and a real layer may saturate before or after it.", "doubts": ["Some of these results are doubtful; see the notes after them."], "notes_on_the_results": {"doubts": ["With 1, 2, 3, 4, 5, 7, 8, 9 in the cell, atoms of the slab move by up to 1.4 Å, which the listed structures don't show. So those energies include a lifting of atoms or a rebuilding of the face, which wasn't searched for itself. They can lie several eV a cell above the lowest, so no further copy's energy is listed between such a row and the next."]}, "run_times": ["a search for a fragment's layers with the learned potential PET-MAD (72 atoms): 1,457 s on 16 vCPUs (Intel Xeon).", "anneals by molecular dynamics, and relaxations with a learned potential, and not DFT, 9 runs (61 to 69 atoms): 91 to 167 s each on one shared H100.", "relaxations with a learned potential, and not DFT, 9 runs (61 to 69 atoms): 1 to 2 s each on one shared H100.", "rev-vdW-DF2 relaxation of a slab in our DFT code, 36 runs (60 to 69 atoms): 34 to 407 s each on 16 vCPUs (AMD EPYC, Intel Xeon).", "rev-vdW-DF2 single point on a slab in our DFT code, with a search for lower electronic states, 11 runs (60 to 69 atoms): 17 to 592 s each on 16 vCPUs (AMD EPYC, Intel Xeon).", "r²SCAN+rVV10 single point on a slab in our DFT code, with a search for lower electronic states, 10 runs (60 to 69 atoms): 58 to 274 s each on 16 vCPUs (AMD EPYC, Intel Xeon).", "optB88-vdW single point on a slab in our DFT code, with a search for lower electronic states, 10 runs (60 to 69 atoms): 23 to 101 s each on 16 vCPUs (AMD EPYC, Intel Xeon).", "RPBE single point on a slab in our DFT code, with a search for lower electronic states, 10 runs (60 to 69 atoms): 17 to 80 s each on 16 vCPUs (AMD EPYC, Intel Xeon).", "rev-vdW-DF2 force constants of an adsorbate by finite differences in our DFT code, 9 runs (61 to 69 atoms): 40 to 84 s each on 16 vCPUs (AMD EPYC, Intel Xeon)."]}